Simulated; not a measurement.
{"material": "amorphous Ta₅₀La₃₅Hf₁₅ oxide", "family": "amorphous high-κ oxides", "design": {"base": "Ta", "second": "Hf", "second_percent": 15, "third": "La", "third_percent": 35, "fourth": null, "fourth_percent": 0, "nitrogen": 0}, "nominal_atomic_percent": {"Hf": 4.88, "La": 11.38, "O": 67.48, "Ta": 16.26}, "method": "One cell of this glass, which learned potentials quenched from the melt and DFT then relaxed. One cell's values scatter about the glass's. Springs kept the hot anions from pairing. So fast a quench leaves more disorder than a real glass has, and the composition may really crystallise or unmix. VASP then calculated the cells in r²SCAN+rVV10 at one k-point, without spin. A cell counts as relaxed if no force is over 0.15 eV/Å. A learned potential proposes how the ions follow a strain or a field, and directions in which it slides are pinned. That can leave one cell's modulus a fifth too high. The moduli are Voigt's averages, an upper bound. Neighbours are counted within 1.32 times the cation's usual distance to its three nearest anions, and their means are over the cations. The mean bond length averages each kind of bond's median. The formation energy is from the elements' crystals and molecules, whose runs had their own cutoff and k-meshes, with no correction. The electrons' responses are plain r²SCAN's. The spectrum is of independent electrons on a finer mesh, with the empty bands raised by HSE06's shift. Tauc's line is fitted where α is 30,000 to 200,000 per cm, and no gap is given where it ends well below the cells' lowest transitions. The index is at 633 nm, from ε∞ in a finite field, with that spectrum's dispersion.", "check_against_measurements": {"summary": "Against measurements on dense films and bulk glasses of oxides and oxynitrides, this method's mean error, and its root-mean-square error in a change, were: density 1% low and 5% (45 cases); Young's modulus 18% low and 21% (29 cases); index 1% high and 3% (34 cases); dielectric constant κ 3% low and 37% (76 cases); Tauc gap 13% low and 23% (31 cases, and 1 with no value). Over amorphous materials of all sorts, they were 1% high and 2% for 50 bond lengths, and 1% high and 13% for 53 coordination numbers. No formation energy or thermal conductivity was compared.", "properties": {"density": {"bar": "met", "least_change_taken_as_resolved": "12%"}, "Young's modulus": {"bar": "missed, with an error in a change of 21% (23% among films), against a bar of 11% and 64% for predicting no change", "least_change_taken_as_resolved": "26%"}, "refractive index": {"bar": "missed, with an error in a change of 4.1% among films, against a bar of 3.5% and 19% for predicting no change", "least_change_taken_as_resolved": "7%"}, "dielectric constant κ": {"bar": "missed, with an error in a change of 37% (45% among films), against a bar of 15% and 90% for predicting no change", "least_change_taken_as_resolved": "57%"}, "Tauc gap": {"bar": "missed, with an error in a change of 23%, against a bar of 9% and 39% for predicting no change", "least_change_taken_as_resolved": "26%"}, "mean bond length": {"bar": "missed, with an error in a change of 2.7% among films, against a bar of 2% and 22% for predicting no change", "least_change_taken_as_resolved": "4%"}, "mean coordination number": {"bar": "missed, with an error in a change of 13% (15% among films), against a bar of 10% and 69% for predicting no change", "least_change_taken_as_resolved": "17%"}}}, "known_limit": "In the comparison with measurements, five of nine films with much La or Zr had a calculated κ of 1.6 to 1.8 times the measured one, though two of LaLuO₃ had a third too little. So a rise in κ that comes from adding either may not be real.", "atoms_in_the_cell": {"Hf": 5, "La": 11, "O": 69, "Ta": 17}, "density_g_per_cm3": 7.559, "youngs_modulus_gpa": 105.57, "mean_coordination": 6.273, "mean_bond_length_angstrom": 2.182, "formation_energy_ev_per_atom": -3.412, "static_dielectric_constant": 18.392, "refractive_index": 2.076, "tauc_gap_ev": 4.886, "bulk_modulus_gpa": 95.506, "shear_modulus_gpa": 40.117, "electronic_dielectric_constant": 4.162, "hse06_gap_between_levels_at_gamma_ev": 4.869, "failures": [], "structure_from_the_learned_potential": {"cubic_cell_side_angstrom": 11.364, "positions_angstrom": {"Hf": [[6.821, 3.109, 3.433], [7.114, 9.958, 7.33], [0.794, 4.065, 9.342], [9.217, 10.871, 2.187], [0.444, 11.293, 4.73]], "La": [[10.096, 0.824, 8.141], [4.246, 4.458, 8.499], [4.555, 1.405, 5.847], [2.163, 10.064, 7.518], [5.927, 6.917, 2.09], [5.88, 10.985, 1.637], [10.361, 8.305, 7.069], [2.493, 1.45, 11.004], [7.586, 8.435, 10.409], [2.055, 6.355, 5.616], [2.034, 5.989, 1.156]], "O": [[5.845, 9.682, 8.856], [1.186, 10.791, 2.995], [5.601, 3.275, 10.474], [8.853, 6.741, 3.383], [1.876, 5.283, 8.009], [5.853, 8.533, 6.192], [9.883, 11.222, 4.199], [6.314, 4.844, 7.032], [2.6, 3.405, 9.886], [2.453, 1.667, 4.639], [7.709, 4.382, 4.847], [7.729, 6.095, 9.527], [10.096, 9.125, 2.528], [9.923, 8.631, 11.291], [3.645, 10.828, 0.547], [6.737, 2.107, 5.262], [6.104, 2.096, 1.797], [5.421, 8.987, 0.068], [5.668, 6.212, 4.322], [2.821, 5.18, 3.214], [11.142, 6.46, 1.629], [4.223, 6.277, 6.759], [8.924, 10.655, 6.443], [3.87, 10.476, 3.154], [8.053, 3.203, 8.561], [6.534, 11.039, 5.657], [0.342, 2.209, 10.434], [0.126, 3.039, 7.639], [8.9, 1.897, 6.34], [10.414, 6.3, 8.519], [3.434, 8.062, 4.618], [2.499, 8.212, 1.776], [0.887, 0.665, 6.68], [1.043, 5.737, 10.415], [5.884, 2.321, 7.809], [7.912, 10.301, 0.848], [10.29, 4.48, 3.942], [10.181, 0.136, 10.524], [1.731, 4.055, 5.111], [8.695, 2.22, 3.536], [5.922, 8.96, 3.272], [10.317, 1.115, 1.621], [10.823, 6.556, 5.547], [7.991, 6.92, 6.009], [9.969, 3.526, 1.3], [7.612, 0.33, 8.524], [0.532, 9.614, 5.72], [5.648, 0.503, 10.45], [1.525, 7.793, 7.483], [7.959, 7.122, 0.941], [6.574, 4.559, 2.045], [1.13, 10.564, 0.384], [3.849, 10.566, 5.934], [11.244, 10.084, 8.642], [9.049, 4.659, 6.863], [3.631, 6.301, 9.786], [4.675, 3.077, 3.942], [3.518, 2.921, 1.478], [8.213, 1.96, 10.785], [10.081, 3.971, 10.042], [3.246, 0.023, 9.294], [8.386, 8.786, 8.25], [1.03, 8.298, 10.249], [11.267, 2.015, 4.712], [7.569, 11.319, 3.298], [1.072, 3.01, 2.495], [4.486, 5.412, 0.854], [3.31, 8.764, 9.279], [2.978, 2.635, 7.135]], "Ta": [[10.003, 2.184, 11.349], [9.654, 7.474, 1.774], [7.533, 3.355, 6.679], [9.204, 5.787, 5.003], [1.334, 2.557, 6.242], [2.466, 10.018, 1.88], [9.069, 5.09, 8.832], [5.214, 3.681, 0.91], [6.743, 1.705, 9.502], [11.22, 9.788, 10.564], [4.692, 9.332, 4.678], [8.22, 0.537, 5.068], [4.433, 10.01, 10.074], [2.023, 6.972, 9.195], [10.536, 2.885, 3.104], [2.771, 3.32, 3.435], [5.97, 6.537, 6.047]]}}, "structure_relaxed_by_dft": {"cubic_cell_side_angstrom": 11.318, "positions_angstrom": {"Hf": [[6.768, 3.051, 3.419], [7.09, 9.908, 7.28], [0.728, 4.104, 9.329], [9.257, 10.76, 2.147], [0.505, 11.314, 4.722]], "La": [[10.04, 0.856, 8.118], [4.192, 4.421, 8.477], [4.489, 1.406, 5.825], [2.133, 10.038, 7.508], [6.075, 6.849, 2.163], [5.901, 10.91, 1.611], [10.308, 8.293, 6.99], [2.435, 1.469, 11.0], [7.579, 8.409, 10.371], [2.04, 6.374, 5.529], [2.172, 6.014, 1.034]], "O": [[5.814, 9.695, 8.792], [1.194, 10.76, 2.985], [5.576, 3.265, 10.397], [8.742, 6.671, 3.334], [1.84, 5.268, 7.98], [5.822, 8.48, 6.211], [9.903, 11.216, 4.143], [6.262, 4.802, 7.021], [2.527, 3.47, 9.952], [2.389, 1.651, 4.639], [7.634, 4.321, 4.826], [7.625, 6.086, 9.419], [10.069, 9.008, 2.587], [9.955, 8.574, 11.284], [3.654, 10.819, 0.553], [6.683, 2.03, 5.221], [6.027, 2.048, 1.789], [5.403, 8.95, 0.055], [5.586, 6.114, 4.341], [2.751, 5.178, 3.151], [11.202, 6.394, 1.67], [4.161, 6.271, 6.799], [8.897, 10.576, 6.37], [3.918, 10.491, 3.175], [8.042, 3.154, 8.517], [6.482, 10.915, 5.547], [0.285, 2.193, 10.333], [0.063, 3.085, 7.623], [8.848, 1.865, 6.297], [10.353, 6.246, 8.46], [3.464, 8.067, 4.638], [2.578, 8.204, 1.764], [0.894, 0.707, 6.709], [0.965, 5.8, 10.352], [5.86, 2.297, 7.747], [7.925, 10.194, 0.815], [10.209, 4.432, 3.924], [10.105, 0.142, 10.543], [1.747, 4.055, 5.082], [8.64, 2.183, 3.551], [5.952, 8.917, 3.279], [10.271, 1.143, 1.64], [10.767, 6.533, 5.484], [7.927, 6.879, 5.974], [9.909, 3.546, 1.325], [7.605, 0.323, 8.474], [0.534, 9.625, 5.694], [5.616, 0.484, 10.382], [1.481, 7.771, 7.412], [8.019, 7.003, 0.859], [6.634, 4.486, 2.012], [1.131, 10.545, 0.414], [3.822, 10.545, 5.948], [11.166, 10.085, 8.601], [8.99, 4.621, 6.806], [3.564, 6.236, 9.847], [4.625, 3.074, 3.939], [3.506, 2.965, 1.467], [8.132, 1.952, 10.777], [9.989, 3.988, 10.045], [3.161, 0.018, 9.3], [8.351, 8.745, 8.213], [1.075, 8.329, 10.162], [11.2, 2.053, 4.763], [7.607, 11.232, 3.22], [1.064, 2.887, 2.477], [4.568, 5.435, 0.907], [3.353, 8.686, 9.184], [2.957, 2.674, 7.14]], "Ta": [[9.93, 2.211, 11.31], [9.684, 7.376, 1.753], [7.475, 3.299, 6.622], [9.147, 5.735, 4.967], [1.29, 2.598, 6.254], [2.509, 10.007, 1.898], [8.982, 5.062, 8.776], [5.23, 3.672, 0.895], [6.716, 1.699, 9.451], [11.189, 9.781, 10.527], [4.738, 9.338, 4.692], [8.2, 0.498, 5.002], [4.419, 9.973, 10.03], [2.019, 6.967, 9.122], [10.477, 2.824, 3.087], [2.733, 3.323, 3.407], [5.916, 6.488, 6.06]]}}, "run_times": ["melt and quench on the learned potential PET-MAD-S 1.6 (with VASP's single points, to correct its pressure), 6 runs (101 to 102 atoms): 10,010 to 10,894 s each on 4 vCPUs (AMD EPYC).", "r²SCAN+rVV10 relaxation in VASP, 6 runs (101 to 102 atoms): 692 to 9,646 s each on 16 vCPUs (AMD EPYC, Intel Xeon).", "r²SCAN response to a field in VASP, 4 runs (101 to 102 atoms): 1,880 to 5,270 s each on 16 vCPUs (AMD EPYC, Intel Xeon).", "r²SCAN+rVV10 force constants in VASP, 4 runs (101 to 102 atoms): 794 to 1,338 s each on 16 vCPUs (AMD EPYC, Intel Xeon).", "r²SCAN+rVV10 elastic constants in VASP, 6 runs (101 to 102 atoms): 1,462 to 4,185 s each on 16 vCPUs (AMD EPYC, Intel Xeon).", "HSE06 levels in VASP, 4 runs (101 to 102 atoms): 351 to 576 s each on 16 vCPUs (AMD EPYC, Intel Xeon).", "r²SCAN optical spectrum in VASP, 4 runs (101 to 102 atoms): 759 to 1,598 s each on 16 vCPUs (AMD EPYC, Intel Xeon).", "r²SCAN response to a field in VASP (again, by damped steps, as the Born charges had missed their sum rule) (101 atoms): 4,206 s on 16 vCPUs (AMD EPYC)."]}